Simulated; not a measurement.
{"formula": "Cu2NiGeS4", "space_group": "C2", "property": "magnetic ground state among collinear orders", "method": {"name": "r²SCAN", "program": "dft", "known_error": "On insulators without a U in our tests, it told rightly whether a magnet has a net moment or is an antiferromagnet in 124 of 135, missed measured ordered moments by 0.4 μB on average, and gave an order to 9 of 22 that really have none. Its competing phases and elements may have used any of our builds. Put on one zero, their energies agreed within 0.13 meV per atom in nine of ten, but about one magnetic run in fifty ended in another state."}, "notes": ["The moments are spins alone, and a site's is that within a sphere whose radius is about 0.4 of its atom's shortest bond.", "A label such as Cu1 counts that element's sites, in the structure's order."], "caution": "Some of these results are doubtful; see the notes after them.", "values": {"magnetic_order": "antiferromagnetic", "kind_of_order_is_decided_in_this_method": true, "net_moment_μB_per_formula_unit": 0.0, "site_moments_μB": {"Cu1": [0.06, -0.06], "Ni": [1.22, -1.22], "S3": [0.06, -0.06], "S2": [0.06, -0.06], "S1": [0.05, -0.05], "S4": [0.04, -0.04]}, "list_of_orders_from_another_structure_or_filling": [{"order": "the ground state's order (spins opposed in 1/4 of the Ni–Ni pairs at 5.26 Å and 3/4 at 6.36 Å)", "energy_meV_per_magnetic_atom": -57}, {"order": "spins opposed in none of the Ni–Ni pairs at 5.26 Å and all at 6.36 Å", "energy_meV_per_magnetic_atom": -35}, {"order": "spins opposed in all of the Ni–Ni pairs at 5.26 Å and half at 6.36 Å", "energy_meV_per_magnetic_atom": -32}, {"order": "spins opposed in half of the Ni–Ni pairs at 5.26 Å and 3/4 at 6.36 Å", "energy_meV_per_magnetic_atom": -31}, {"order": "parallel spins", "energy_meV_per_magnetic_atom": 0}]}, "structure": {"cell": {"a": 11.593, "b": 5.265, "c": 10.536, "beta": 116.92}, "sites": [["Cu", "4c", 0.2487, 0, 0.1266], ["Cu", "4c", 0.2489, 0.501, 0.3763], ["Ni", "4c", 0.016, 0.001, 0.7584], ["Ge", "2a", 0, 0.5166, 0], ["Ge", "2b", 0, 0.4857, 0.5], ["S", "4c", 0.1217, 0.2399, 0.432], ["S", "4c", 0.1223, 0.7582, 0.1914], ["S", "4c", 0.125, 0.7411, 0.6817], ["S", "4c", 0.1264, 0.2641, 0.9435]], "relaxed_in": "r²SCAN", "starting_structure": "a calculated one from the Alexandria database"}, "ground_state": {"method": "r²SCAN", "program": "dft", "energy_above_hull_meV_per_atom": 10}, "notes_on_the_results": {"notes": ["By their coarse meshes of k-points, the list's energies can be several meV off.", "The crystal's relaxation began in space group I-42m with 8 atoms in the primitive cell, and didn't keep that symmetry.", "Spins are opposed in 1/3 of the Ni–Ni pairs at 5.27 Å and in none at 5.29 Å.", "This is the lowest state found from ten collinear starts. The list's distances and energies, per Ni, are from rougher runs with fewer k-points, on the structure to which parallel spins first relaxed. With the two compared states relaxed and with the full k-points, this state lies 13.3 meV per Ni below parallel spins. The list leaves out further states, from −30 up.", "The starting structure's symmetry leaves electrons in a partly filled degenerate level, which this order's lower symmetry splits. Parallel spins weren't found with the same distortion, so the small difference between the two may hold more than a coupling of the spins.", "The list is from before parallel spins gained 109 meV per Ni, so its differences hold much of that gain, and aren't couplings of the spins.", "Calculated moments can open a gap as narrow as this crystal's in one that is really a metal, as r²SCAN's do in TaSe₂, though a real gap may also be wider."]}}